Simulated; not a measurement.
{"formula": "CrCoPt2", "space_group": "P4/mmm", "property": "Raman spectrum", "method": {"name": "harmonic modes at Γ, from force constants by displacements in r²SCAN", "program": "The DFT code, with our own scripts for the modes and their symmetries", "known_error": "In our tests on 8 metals, half of 23 measured Raman lines were met within 2.1%, but three were 13 to 15% off."}, "notes": ["Scattering by magnons is left out.", "The k-points can move a metal's low modes far: in our tests a denser mesh raised one by half in one metal, and made a large imaginary one real in another.", "The values leave out spin–orbit coupling.", "The remaining notes are on the crystal's structure and ground state.", "r²SCAN puts the magnetic metals Cr, Fe and Co too low in energy beside many of their compounds, so one that has been made can seem unstable, most of all where that element is among its competing phases.", "r²SCAN can give a metal moments that are too large, or that the real one lacks, and can choose the wrong order."], "values": {"lines_allowed_by_symmetry": 0, "strongest_line_cm-1": null, "strongest_line_percent_of_area": null, "strongest_line_efficiency_1e-9_per_cm_per_sr": 0, "total_efficiency_1e-9_per_cm_per_sr": 0, "lines": [], "optical_modes_by_where_symmetry_allows_them": {"infrared": "2A2u + 3Eu", "neither Raman nor infrared": "B2u"}}, "structure": {"cell": {"a": 3.879, "c": 3.706}, "sites": [["Cr", "1a", 0, 0, 0], ["Co", "1c", 0.5, 0.5, 0], ["Pt", "2e", 0, 0.5, 0.5]], "relaxed_in": "r²SCAN", "starting_structure": "a calculated one from the Materials Project"}, "ground_state": {"method": "r²SCAN", "program": "dft", "energy_above_hull_meV_per_atom": 46, "magnetic_order": "ferrimagnetic"}, "notes_on_the_results": {"notes": ["There is no first-order Raman line. Weaker scattering by pairs of phonons isn't calculated.", "A separate calculation of its harmonic spectrum, by frozen waves, found no imaginary mode at its own wavevectors."]}, "run_times": {"this_property": ["r²SCAN finite-difference Γ-point phonons with their ground state (4 atoms, 3,456 k-points, spin-polarised): 3.9 min on 16 vCPUs (AMD EPYC)."]}}